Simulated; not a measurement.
{"material": "amorphous Hf₀.₈Al₀.₂O₁.₉ on GaSb", "family": "amorphous insulators on silicon, germanium and other cubic channels", "design": {"channel": "GaSb", "host": "Hf", "guest": "Al", "share": 0.2, "nitrogen": 0}, "what": "one cell of amorphous Hf₀.₈Al₀.₂O₁.₉", "formula": "Al8Hf32O76", "method": "Quenched from the melt with the learned potential PET-MAD, which also gave the vibrations, and relaxed with its cell in r²SCAN (our DFT code). The gap with vibrations is from one snapshot, so its difference from the gap at rest is noisy. A gap is at Γ. It passes over one filled level for every 20 anions, and up to as many empty ones that are spread over fewer than ten atoms. The optical permittivity is from r²SCAN in VASP.", "check_against_measurements": {"summary": "This method failed its check, against internal photoemission from one group on 12 channels and photoemission from seven groups on silicon. Between channels, a change in the insulator's conduction edge over the channel's valence edge was 0.68 eV off (root mean square), where 0.5 was allowed and predicting no change gives 0.70. A change of insulator was 0.69 eV off for electrons, against 0.64, and 0.87 for holes, against 0.92. Without silica, both were about twice as far off as predicting no change. Against internal photoemission, the conduction edges of insulators other than silica lay 0.5 eV too low on silicon, on average, and 0.5 eV too high on germanium. Barriers for holes were 0.7 eV too high on average, and Al₂O₃'s and HfO₂'s on silicon 0.9 to 2.3 eV too high. Nine of the alloy channels weren't compared, SiGe among them. The channel's gap, which the barrier for electrons subtracts, is unchecked, as are the density, the permittivity and the bonds.", "properties": {}}, "caveats": ["By our own rule, a cell is partly crystallised if its cations' strongest Bragg peak is over half a perfect crystal's. Glassy ones have 0.15 to 0.4 of it, and some lie between.", "The hybrid's gaps of these glasses can miss those of real films by about 2 eV either way. Silica's is 9.9 eV against a measured 8.9 (Afanas'ev and Stesmans, 2000)."], "quench_ps": 13.8, "partly_crystallised": false, "density_g_cm3": 7.54, "optical_permittivity_zz": 3.611, "gap_ev": {"r2scan": 4.826, "hse06": 5.817, "dielectric_dependent_pbe0": 6.848, "dielectric_dependent_pbe0_with_vibrations": 6.465}, "cations": {"Al": {"anions_around": 4.625, "median_bond_angstrom": 1.8}, "Hf": {"anions_around": 6.469, "median_bond_angstrom": 2.113}}, "largest_force_left_ev_angstrom": 0.035, "structure_from_learned_potential": {"lattice_angstrom": [[11.66, 0.0, 0.0], [0.0, 11.66, 0.0], [0.0, 0.0, 11.66]], "sites_fractional": [["Al", 0.4413, 0.9368, 0.2351], ["O", 0.5618, 0.1769, 0.6563], ["O", 0.7979, 0.3298, 0.3115], ["O", 0.8652, 0.4369, 0.0209], ["O", 0.0263, 0.8286, 0.8804], ["O", 0.3612, 0.2052, 0.3832], ["Hf", 0.5307, 0.521, 0.4621], ["Al", 0.6548, 0.3755, 0.2734], ["O", 0.9862, 0.5608, 0.2591], ["Hf", 0.2617, 0.8172, 0.3668], ["O", 0.2776, 0.7164, 0.0012], ["O", 0.7909, 0.087, 0.3184], ["Hf", 0.2187, 0.8764, 0.6409], ["Hf", 0.7134, 0.1234, 0.1739], ["O", 0.249, 0.4913, 0.1857], ["O", 0.2927, 0.385, 0.9592], ["O", 0.7516, 0.2988, 0.5947], ["Hf", 0.5254, 0.1819, 0.826], ["O", 0.6779, 0.0451, 0.785], ["O", 0.1457, 0.1448, 0.793], ["Hf", 0.5796, 0.5244, 0.7814], ["Al", 0.9329, 0.2999, 0.0325], ["O", 0.5514, 0.0368, 0.2401], ["O", 0.5539, 0.3516, 0.8523], ["Al", 0.2519, 0.1779, 0.6895], ["Hf", 0.6329, 0.8459, 0.7978], ["O", 0.177, 0.1666, 0.5371], ["O", 0.6672, 0.4064, 0.1194], ["O", 0.1268, 0.3828, 0.3655], ["O", 0.0257, 0.3368, 0.1541], ["O", 0.3037, 0.9744, 0.2994], ["O", 0.9468, 0.0752, 0.8667], ["O", 0.8056, 0.855, 0.2597], ["O", 0.9902, 0.4059, 0.6988], ["Hf", 0.0944, 0.9891, 0.857], ["Hf", 0.5119, 0.8472, 0.4866], ["O", 0.4721, 0.0224, 0.4649], ["O", 0.6857, 0.8991, 0.4715], ["O", 0.5977, 0.5182, 0.297], ["Hf", 0.9297, 0.5931, 0.0715], ["Hf", 0.5213, 0.1654, 0.3607], ["O", 0.0696, 0.9612, 0.6729], ["Hf", 0.7055, 0.3692, 0.9489], ["O", 0.535, 0.4301, 0.6206], ["O", 0.9614, 0.7592, 0.1387], ["O", 0.4159, 0.8811, 0.0991], ["Hf", 0.8261, 0.4488, 0.6362], ["Al", 0.3037, 0.6257, 0.1245], ["O", 0.1159, 0.7159, 0.3925], ["O", 0.143, 0.7254, 0.6866], ["Al", 0.8051, 0.9472, 0.3812], ["Hf", 0.9548, 0.7514, 0.3172], ["Hf", 0.0678, 0.5687, 0.6765], ["Hf", 0.6685, 0.0374, 0.6035], ["O", 0.4513, 0.8183, 0.3288], ["Hf", 0.8305, 0.2192, 0.4547], ["O", 0.1969, 0.0013, 0.9902], ["O", 0.7397, 0.9887, 0.0723], ["Hf", 0.8869, 0.7494, 0.813], ["Hf", 0.749, 0.7059, 0.5618], ["Hf", 0.783, 0.078, 0.9237], ["O", 0.6268, 0.5374, 0.9523], ["Hf", 0.998, 0.2438, 0.7923], ["O", 0.9792, 0.1987, 0.6251], ["O", 0.9933, 0.183, 0.4099], ["O", 0.3068, 0.0353, 0.6401], ["O", 0.5572, 0.9061, 0.6539], ["O", 0.9251, 0.3859, 0.4817], ["O", 0.5698, 0.344, 0.4222], ["O", 0.2697, 0.6914, 0.2537], ["O", 0.4385, 0.0578, 0.9009], ["O", 0.833, 0.6867, 0.9629], ["O", 0.7762, 0.8785, 0.9014], ["O", 0.4914, 0.8165, 0.8967], ["O", 0.0011, 0.6211, 0.839], ["O", 0.2032, 0.3314, 0.6725], ["Hf", 0.3154, 0.4104, 0.7957], ["O", 0.4154, 0.5444, 0.789], ["O", 0.1334, 0.512, 0.5296], ["Hf", 0.9657, 0.4, 0.3032], ["Hf", 0.7884, 0.8138, 0.0909], ["O", 0.1918, 0.538, 0.796], ["O", 0.8899, 0.6262, 0.6556], ["O", 0.845, 0.1871, 0.0837], ["O", 0.7833, 0.6284, 0.165], ["O", 0.5974, 0.2421, 0.2273], ["O", 0.6269, 0.7579, 0.0851], ["O", 0.7892, 0.8326, 0.6833], ["O", 0.058, 0.3118, 0.9434], ["O", 0.9525, 0.9137, 0.413], ["O", 0.4539, 0.6269, 0.1033], ["O", 0.8448, 0.6974, 0.4282], ["O", 0.1029, 0.5679, 0.0238], ["O", 0.5723, 0.6884, 0.508], ["Hf", 0.3444, 0.933, 0.9472], ["Hf", 0.0189, 0.0437, 0.5221], ["O", 0.3386, 0.8099, 0.5244], ["O", 0.3631, 0.538, 0.4266], ["O", 0.835, 0.055, 0.5418], ["O", 0.7457, 0.4489, 0.7844], ["Hf", 0.0879, 0.3251, 0.5353], ["O", 0.7139, 0.5341, 0.5405], ["Hf", 0.6259, 0.5755, 0.1253], ["Hf", 0.2068, 0.546, 0.3632], ["Hf", 0.1608, 0.4125, 0.0556], ["Al", 0.4856, 0.7598, 0.0371], ["O", 0.654, 0.1574, 0.4728], ["O", 0.6489, 0.1898, 0.9675], ["O", 0.6463, 0.6829, 0.7455], ["O", 0.8428, 0.2596, 0.8789], ["Al", 0.601, 0.2984, 0.5708], ["O", 0.3706, 0.2408, 0.7661], ["O", 0.245, 0.8683, 0.8156], ["Hf", 0.1579, 0.6948, 0.8773], ["Hf", 0.3008, 0.0683, 0.4599], ["O", 0.1686, 0.9428, 0.4722]]}, "structure_after_r2scan": {"lattice_angstrom": [[11.753, -0.069, -0.06], [-0.069, 11.602, 0.01], [-0.06, 0.01, 11.539]], "sites_fractional": [["Al", 0.44, 0.937, 0.2365], ["O", 0.5614, 0.1755, 0.6535], ["O", 0.7965, 0.3278, 0.3095], ["O", 0.8695, 0.4377, 0.0198], ["O", 0.0288, 0.8275, 0.885], ["O", 0.365, 0.2069, 0.3824], ["Hf", 0.5307, 0.5191, 0.4592], ["Al", 0.6546, 0.375, 0.2713], ["O", 0.9841, 0.5636, 0.2559], ["Hf", 0.2574, 0.8197, 0.3657], ["O", 0.2871, 0.7161, 0.0012], ["O", 0.791, 0.0842, 0.3169], ["Hf", 0.2139, 0.8766, 0.6421], ["Hf", 0.7133, 0.1258, 0.1714], ["O", 0.2541, 0.4876, 0.1947], ["O", 0.2944, 0.388, 0.9678], ["O", 0.7522, 0.2969, 0.5943], ["Hf", 0.526, 0.1833, 0.8238], ["O", 0.6782, 0.0444, 0.7844], ["O", 0.1511, 0.1395, 0.7968], ["Hf", 0.5772, 0.5233, 0.7792], ["Al", 0.9354, 0.2998, 0.0293], ["O", 0.5518, 0.0352, 0.2404], ["O", 0.5559, 0.3512, 0.8516], ["Al", 0.2512, 0.1776, 0.6903], ["Hf", 0.6336, 0.845, 0.7995], ["O", 0.185, 0.1757, 0.5378], ["O", 0.6727, 0.4076, 0.1178], ["O", 0.1215, 0.3867, 0.3666], ["O", 0.0251, 0.3353, 0.1559], ["O", 0.3039, 0.977, 0.2981], ["O", 0.9532, 0.0769, 0.8748], ["O", 0.8059, 0.8516, 0.2559], ["O", 0.9847, 0.4073, 0.7013], ["Hf", 0.0965, 0.9887, 0.8647], ["Hf", 0.506, 0.8442, 0.4895], ["O", 0.4709, 0.021, 0.4659], ["O", 0.6831, 0.8948, 0.4692], ["O", 0.5996, 0.5181, 0.2948], ["Hf", 0.9333, 0.5985, 0.0509], ["Hf", 0.5222, 0.1649, 0.3586], ["O", 0.0675, 0.9598, 0.6748], ["Hf", 0.7091, 0.3696, 0.9473], ["O", 0.5384, 0.4288, 0.6174], ["O", 0.9608, 0.7618, 0.1286], ["O", 0.4185, 0.8807, 0.0994], ["Hf", 0.8242, 0.4492, 0.6356], ["Al", 0.3064, 0.6227, 0.1275], ["O", 0.1127, 0.7173, 0.3917], ["O", 0.1334, 0.7272, 0.693], ["Al", 0.8029, 0.9428, 0.3786], ["Hf", 0.9509, 0.7451, 0.3104], ["Hf", 0.0653, 0.5669, 0.682], ["Hf", 0.6693, 0.0352, 0.6021], ["O", 0.446, 0.8177, 0.33], ["Hf", 0.8308, 0.2168, 0.4535], ["O", 0.2009, 0.9973, 0.998], ["O", 0.7369, 0.9902, 0.0704], ["Hf", 0.8897, 0.7535, 0.8095], ["Hf", 0.7459, 0.7074, 0.5589], ["Hf", 0.7877, 0.0793, 0.9226], ["O", 0.6258, 0.5373, 0.9501], ["Hf", 0.0082, 0.245, 0.7925], ["O", 0.9819, 0.1966, 0.6259], ["O", 0.9937, 0.181, 0.4117], ["O", 0.3049, 0.0345, 0.6415], ["O", 0.557, 0.9038, 0.6549], ["O", 0.924, 0.3844, 0.4811], ["O", 0.5727, 0.3426, 0.4191], ["O", 0.266, 0.6913, 0.2538], ["O", 0.4361, 0.0641, 0.9032], ["O", 0.8225, 0.6873, 0.9514], ["O", 0.7838, 0.8834, 0.8988], ["O", 0.4908, 0.8187, 0.8946], ["O", 0.9973, 0.6185, 0.8563], ["O", 0.1849, 0.3282, 0.6911], ["Hf", 0.3097, 0.4101, 0.8022], ["O", 0.4138, 0.5404, 0.7854], ["O", 0.1346, 0.5114, 0.5371], ["Hf", 0.9622, 0.4033, 0.3008], ["Hf", 0.7869, 0.8139, 0.085], ["O", 0.19, 0.541, 0.8014], ["O", 0.8911, 0.6284, 0.6591], ["O", 0.8466, 0.1877, 0.0828], ["O", 0.7879, 0.6311, 0.1554], ["O", 0.596, 0.2419, 0.2227], ["O", 0.6254, 0.7581, 0.078], ["O", 0.7877, 0.8342, 0.6812], ["O", 0.0634, 0.3142, 0.9457], ["O", 0.9493, 0.9122, 0.4126], ["O", 0.4553, 0.6246, 0.1078], ["O", 0.8431, 0.6968, 0.4267], ["O", 0.1126, 0.5704, 0.032], ["O", 0.5705, 0.6866, 0.5059], ["Hf", 0.3467, 0.9346, 0.9483], ["Hf", 0.0159, 0.0392, 0.5209], ["O", 0.3332, 0.8089, 0.5261], ["O", 0.363, 0.5368, 0.4293], ["O", 0.8344, 0.0529, 0.5427], ["O", 0.7436, 0.4498, 0.7829], ["Hf", 0.085, 0.3252, 0.5365], ["O", 0.7148, 0.5344, 0.5372], ["Hf", 0.6288, 0.5771, 0.1229], ["Hf", 0.2067, 0.5471, 0.3664], ["Hf", 0.163, 0.4111, 0.065], ["Al", 0.4818, 0.7572, 0.0355], ["O", 0.6556, 0.155, 0.4703], ["O", 0.6535, 0.1911, 0.9637], ["O", 0.6431, 0.6833, 0.742], ["O", 0.8501, 0.2616, 0.8779], ["Al", 0.6029, 0.2971, 0.569], ["O", 0.3711, 0.2464, 0.7599], ["O", 0.2453, 0.869, 0.8172], ["Hf", 0.1587, 0.6958, 0.8841], ["Hf", 0.3018, 0.0712, 0.46], ["O", 0.1666, 0.9463, 0.4706]]}, "run_times": ["r²SCAN and HSE06 on the channel's crystal in our DFT code (8 atoms): 64 s on 16 vCPUs (AMD EPYC).", "melt, quench and vibrations of the glass with PET-MAD, 6 runs (116 atoms): 1,861 to 2,797 s each on 4 vCPUs (AMD EPYC).", "r²SCAN relaxation of the glass in our DFT code, 6 runs (116 atoms): 190 to 754 s each on 16 vCPUs (AMD EPYC, Intel Xeon).", "levels of the glass in our DFT code, once with HSE06 and twice with dielectric-dependent PBE0, 6 runs (116 atoms): 586 to 992 s each on 16 vCPUs (AMD EPYC, Intel Xeon).", "melt and quench of the insulator on the channel with PET-MAD, 10 runs (245 atoms): 1,078 to 1,524 s each on 16 vCPUs (AMD EPYC).", "r²SCAN relaxation of the stack in our DFT code, 10 runs (245 atoms): 314 to 802 s each on 16 vCPUs (AMD EPYC, Intel Xeon)."]}